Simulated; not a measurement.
{"formula": "RuZn2", "space_group": "I4_1/amd", "property": "relaxed structure and formation energy", "method": {"name": "r²SCAN", "program": "dft", "known_error": "On alloys and other crystals with few anions or none in our tests, it missed measured formation enthalpies by 0.05 eV per atom and volumes by 1.5% on average. Its competing phases and elements may have used any of our builds. Put on one zero, their energies agreed within 0.13 meV per atom in nine of ten, but about one magnetic run in fifty ended in another state."}, "notes": ["A learned potential took the relaxation's first steps, and DFT finished it. No distortion of lower symmetry was looked for, except any that an order of spins or orbitals brings, so the crystal may be unstable against one.", "The hull is built from a list of measured and predicted phases of these elements, in the same method. Most of those were relaxed by a learned potential and then loosely by DFT, which in a few left the potential's cell as it was.", "In our tests the cohesive energies of 22 transition metals missed by 0.4 eV per atom on average, and a compound carries its elements' errors in proportion.", "The states at the Fermi level are averaged over about 0.1 eV.", "A label such as Zn1 counts that element's sites, in the structure's order.", "The formation energy is relative to hcp Ru and hcp Zn.", "Our list of phases has no other structure of this formula, so none was compared.", "The calculation leaves out spin–orbit coupling, which is strong on Ru, and can change or remove the moments, and with them the order and any gap.", "r²SCAN can give a metal moments that are too large, or that the real one lacks, and can choose the wrong order."], "structure": {"origin_choice": 2, "cell": {"a": 3.734, "c": 23.539}, "sites": [["Ru", "8e", 0, 0.25, 0.2984], ["Zn", "8e", 0, 0.25, 0.1249], ["Zn", "8e", 0, 0.25, 0.7871]], "relaxed_in": "r²SCAN", "before_relaxation": {"source": "a calculated one from the Alexandria database", "space_group": "I4_1/amd", "origin_choice": 2, "cell": {"a": 3.802, "c": 23.248}, "sites": [["Ru", "8e", 0, 0.25, 0.2975], ["Zn", "8e", 0, 0.25, 0.1245], ["Zn", "8e", 0, 0.25, 0.7879]]}}, "values": {"formation_energy_eV_per_atom": -0.093, "energy_above_hull_meV_per_atom": 62, "cohesive_energy_eV_per_atom": 3.17, "band_gap_eV": 0.0, "states_at_fermi_level_per_eV_per_atom": 0.36, "unenhanced_sommerfeld_coefficient_mJ_per_K2_per_mol_of_atoms": 0.84, "density_g_per_cm3": 9.39, "volume_Å3_per_atom": 13.67, "magnetic_order": "ferromagnetic", "kind_of_order_is_decided_in_this_method": true, "net_moment_μB_per_formula_unit": 0.95, "dimensions_of_bonding": 3, "is_polar": false, "nearest_neighbours_Å": {"Zn–Zn": 2.56, "Ru–Zn": 2.59}, "neighbours": {"Ru": "10 Zn at 2.59 to 2.75 Å and 2 Ru at 2.95 Å [cuboctahedron]", "Zn1": "4 Ru (2 at 2.59 and 2 at 2.60 Å) and 8 Zn (4 at 2.64 and 4 at 2.79 Å) [cuboctahedron]", "Zn2": "6 Zn (2 at 2.56 and 4 at 2.79 Å) and 6 Ru (4 at 2.65 and 2 at 2.75 Å) [cuboctahedron]"}, "lowest_mixture_of_other_formulas": [{"formula": "RuZn3", "space_group": "I4/mmm", "share_of_atoms": 0.889, "formation_energy_eV_per_atom": -0.175, "structure_is_from": "the Materials Project"}, {"formula": "Ru", "share_of_atoms": 0.111}], "energy_above_that_mixture_meV_per_atom": 62}, "run_times": {"relaxation_and_ground_state": ["The learned potential PET-MAD, first guess at the structure, which DFT may not use (12 atoms): 15 s on 4 vCPUs (AMD EPYC).", "r²SCAN single point, 8 runs (12 atoms): from 9 s (72 k-points, spin-polarised) to 27 s (392 k-points, spin-polarised, light settings) on 4 vCPUs (Intel Xeon), summing to 2.7 min.", "r²SCAN single point, 8 runs (spin-polarised): from 17 s (24 atoms, 128 k-points, light settings) to 80 s (12 atoms, 675 k-points) on 16 vCPUs (Intel Xeon), summing to 4.7 min.", "r²SCAN relaxation, 4 runs (spin-polarised): from 16 s (12 atoms, 256 k-points, 4 steps) to 72 s (24 atoms, 144 k-points, 5 steps) on 16 vCPUs (Intel Xeon), summing to 2.4 min.", "r²SCAN single point with band energies (12 atoms, 675 k-points, bands at 152 k-points, spin-polarised): 31 s on 16 vCPUs (Intel Xeon).", "Together these used 2.2 vCPU-hours."]}}